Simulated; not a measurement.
{"material": "amorphous Si₆₂N₃₂H₆ at 2.383 g/cm³", "nominal_atomic_percent": {"H": 6.0, "N": 32.0, "Si": 62.0}, "how_its_cells_were_made": "Learned potentials (NEPs) cooled 6 melts of about 105 atoms (starting temperature 3400 to 3700 K) at 7.4 to 33 K/ps, at the stated density. Of several coolings of each, the amorphous one of lowest energy was annealed by the learned potential PET-MAD. The amorphous ones were 6 from NEP89. VASP, in r²SCAN+rVV10 without spin, then relaxed each glass's atoms at 0 K. Springs hindered gas molecules from forming while it was hot. The density is an input. So fast a quench leaves far more dangling bonds than a real film has, and the composition may really crystallise or unmix.", "cell": "Number 2 of 6. One cell's values scatter about the glass's.", "atoms_in_the_cell": {"H": 7, "N": 33, "Si": 65}, "structure": {"method": "A learned potential's quench, last relaxed in r²SCAN+rVV10 by our DFT code.", "cubic_cell_side_angstrom": 11.694, "positions_angstrom": {"H": [[9.03, 7.76, 7.6], [10.57, 6.24, 1.83], [3.42, 7.53, 6.84], [2.69, 0.55, 6.74], [5.5, 1.93, 4.59], [4.3, 1.82, 6.9], [6.92, 0.99, 7.0]], "N": [[11.27, 8.65, 2.46], [3.28, 4.48, 8.64], [8.38, 5.25, 3.31], [1.0, 3.96, 7.13], [3.45, 4.7, 5.75], [7.44, 3.32, 5.91], [1.16, 3.96, 4.28], [3.34, 4.65, 11.62], [1.25, 6.48, 2.99], [1.57, 10.72, 2.56], [11.25, 8.3, 6.64], [2.03, 9.67, 7.4], [7.29, 3.09, 8.61], [5.64, 5.19, 9.96], [0.37, 1.22, 4.01], [0.39, 11.02, 6.2], [3.66, 7.18, 4.28], [8.18, 5.71, 8.85], [3.42, 4.8, 2.86], [8.08, 6.11, 5.93], [5.82, 5.04, 7.25], [4.88, 2.63, 7.1], [10.94, 3.14, 11.29], [10.4, 3.02, 8.48], [1.31, 6.35, 5.74], [1.32, 8.83, 4.62], [10.52, 5.61, 7.09], [5.83, 5.26, 4.42], [10.63, 3.27, 2.71], [10.57, 6.61, 4.45], [10.47, 3.13, 5.58], [0.1, 1.12, 1.24], [1.12, 4.03, 1.38]], "Si": [[1.09, 0.44, 9.51], [7.02, 9.59, 8.61], [6.66, 8.31, 0.06], [8.94, 3.56, 3.04], [10.89, 8.37, 10.02], [1.73, 4.67, 5.76], [8.84, 2.58, 9.24], [7.55, 10.7, 4.25], [11.3, 6.97, 2.88], [5.06, 0.88, 3.63], [10.78, 11.5, 0.46], [4.06, 11.62, 0.72], [11.49, 2.86, 1.22], [8.94, 6.18, 7.41], [10.95, 3.87, 7.07], [4.15, 5.47, 4.32], [6.21, 10.71, 0.52], [9.03, 0.23, 5.58], [6.79, 4.94, 5.81], [9.81, 9.27, 1.68], [4.39, 8.59, 3.45], [8.95, 10.86, 7.78], [1.62, 11.39, 7.37], [0.43, 10.21, 10.73], [8.86, 6.54, 4.38], [3.25, 11.34, 10.27], [9.21, 3.56, 11.26], [1.51, 4.34, 8.81], [11.52, 2.88, 4.19], [8.68, 5.81, 10.65], [6.35, 7.81, 2.35], [5.12, 11.68, 8.87], [7.84, 2.52, 1.28], [10.2, 8.87, 7.88], [8.81, 2.58, 5.15], [4.27, 4.23, 7.2], [3.94, 5.29, 10.07], [9.07, 8.07, 11.47], [2.99, 9.88, 1.87], [0.84, 9.36, 6.2], [11.25, 11.56, 4.79], [1.61, 4.73, 11.53], [0.75, 6.33, 10.0], [2.54, 9.28, 11.31], [6.47, 5.89, 11.33], [7.02, 11.41, 10.18], [5.17, 10.03, 7.23], [6.21, 4.18, 1.2], [6.72, 4.76, 8.71], [1.95, 7.26, 4.4], [11.35, 6.7, 5.99], [1.24, 0.73, 2.53], [6.7, 5.55, 2.93], [0.43, 9.78, 3.45], [6.59, 2.42, 7.16], [3.35, 8.62, 7.85], [5.25, 10.44, 4.84], [8.22, 8.65, 3.39], [9.24, 0.32, 9.91], [1.68, 4.81, 2.85], [7.01, 0.35, 2.32], [3.97, 3.91, 1.44], [3.42, 1.67, 2.11], [2.9, 7.45, 9.9], [0.02, 2.7, 9.71]]}}, "density": {"method": "It's an input.", "g_per_cm3": 2.38}, "pressure": {"method": "The static pressure at that density, in r²SCAN+rVV10 by our DFT code.", "known_error": "It was within 1.5 GPa of VASP's in 19 films. It depends on the quench, and isn't a prediction of a deposited film's stress.", "gpa": -1.9}, "thermal_conductivity": {"method": "Calculated by the harmonic theory of Allen and Feldman, in r²SCAN+rVV10 without spin, by our plane-wave PAW DFT code. That relaxed the cell's atoms again at its volume, to 0.003 eV/Å, and found its force constants by perturbation theory, at 500 eV and the k-point (¼, ¼, ¼). They were interpolated to 4×4×4 wavevectors. The long-ranged forces of the Born charges are left out in this cell, where the filled and empty levels at that k-point, which may be a defect's, lie within 0.5 eV, and the levels there are smeared by 0.05 eV. A mode's diffusivity sums its couplings to the others by the heat flux, and we gave that sum's delta function a Gaussian's standard deviation of 1.4 meV, which is four spacings of the lower half of the modes. The modes have Bose–Einstein statistics, and the structure is frozen at every temperature. Anharmonicity, the long free paths of sound waves, any electrons' heat and a film's interfaces are left out.", "known_error": "It failed its check, and can read far too low. For 17 films of silicon nitride, silicon and carbon at room temperature, it gave a median 0.7 of the measured value, and 0.4 to 1.0 for eight in ten. It told them apart no better than one constant does. Hydrogenated silicon came out at a third of the measured value, and a bulk diamond-like carbon at under a tenth. Three carbon films read 0.8 to 1.5 at room temperature, and 0.4 to 0.9 at 100 K.", "cautions": ["Some of these results are doubtful; see the notes after them."], "at_300_k_w_per_m_k": 0.795, "along_x_y_and_z_at_300_k_w_per_m_k": [0.874, 0.687, 0.825], "by_temperature_w_per_m_k": {"100 K": 0.4, "150 K": 0.568, "200 K": 0.676, "250 K": 0.747, "300 K": 0.795, "400 K": 0.854, "500 K": 0.886, "600 K": 0.905}, "notes_on_the_results": {"cautions": ["In this cell, halving or doubling the Gaussian changes the value at 100 K by 14%."]}}, "run_times": ["r²SCAN+rVV10 relaxation, perturbation theory and Allen–Feldman sums in our DFT code (105 atoms): 672 s on 16 vCPUs (AMD EPYC)."]}